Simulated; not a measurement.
{"film": "amorphous SiOCN with 11% H", "guest": "Mg", "charge": "0", "method": "Plane-wave PAW DFT in our DFT code, at Γ, in fixed periodic cells with one added atom of the guest. Many starts were proposed by a learned potential, and r²SCAN found every structure here, with a cutoff of 330 eV, coarse grids and a held total spin. Energies are single points at those structures, with a free spin and the program's search for lower electronic states, in r²SCAN, r²SCAN+rVV10 and PBEsol at 570 eV, and in HSE06 and DD-PBE0 at 510 eV. (The cutoffs are smooth, and the program's warnings quote their upper ends, 10% higher.) Another method may prefer another site, spin or path than r²SCAN's. DD-PBE0 is PBE0 with 1/ε∞ of exact exchange, here 0.36. A full shell with a wide gap was tested for a magnetic state only in r²SCAN. There is no spin–orbit coupling, and no thermal or zero-point term. A cell's highest filled and lowest empty Kohn–Sham levels are given where they lie at the guest, shifted for its images, which can put them outside the gap.", "cells": "The film is modelled by 5 periodic cells, with no surface, which were chosen from 12 for a low energy and a wide gap. Each was built from chosen groups, with no dangling bond, by Wooten, Winer and Weaire's bond switching on our own rough springs, at a chosen 2.25 g/cm³, so its chemistry is assumed, and a deposited film has more defects. The learned potential PET-MAD-S 1.6 then relaxed each, with or without a brief anneal, and kept whichever of 40 or more local disturbances lowered it, and r²SCAN+rVV10 relaxed it to zero stress. This record uses 3 of them.", "check_against_measurements": "This film and charge haven't been checked. In the method's main check, which it missed, singly charged ions' barriers in SiO₂ and As₂Se₃ were about a quarter too low. Six looser comparisons were from 56% too low to 31% too high, and four disputed or doubtful measurements were missed by factors of 2 to 9.", "known_errors": "Cells' barriers scatter by a median 21% of their mean. A missed chain leaves a barrier too high, and a missed site too low. Searched twice as hard from another seed, 11 barriers under 2.8 eV moved by a mean of 7% (37% at worst). Higher ones are usually too high: 11 moved by a mean of 12% (39% at worst), mostly downwards. The RPA, at r²SCAN's structures, differed from 113 full shells' barriers by a mean of 4%, and VASP's r²SCAN from 14 barriers by 1%. In cells four times as large, 9 barriers at charge +1 moved by a mean of 1.4%, and 3 other saddles weren't found again. Real films have rarer and deeper traps, and other defects, than a few small cells do.", "film_alone": {"atoms_in_a_cell": {"Si": 40, "O": 40, "N": 18, "C": 10, "H": 14}, "density_g_per_cm3": 2.35, "r²SCAN_permittivity_at_Γ_as_a_median_of_three_cells": {"static": 4.79, "optical": 2.75}, "gap_at_Γ_eV": {"r²SCAN": 4.75, "r²SCAN+rVV10": 4.66, "PBEsol": 4.15, "HSE06": 5.63, "DD-PBE0": 7.36}}, "definitions": "A cell's barrier is the highest top on the lowest chain of hops found that takes the guest from its lowest site to a site at least 10 Å away, and counts from the lowest site. The search, in r²SCAN, pulled the guest from the low sites in many directions, ran elastic bands between some of them, converged the saddles that mattered, and relaxed to both sides of each. The other methods were run only at the first site and r²SCAN's one or two highest tops, so they can miss their own highest. It's that atom's own barrier, with no field and no other defect. The charge is the whole cell's, and the barrier has no correction for its images. The film's strain energy is that of its atoms as they stand, with the guest taken away, over the untouched film. Its lasting change compares the last site with the first, each emptied and relaxed. Two of the film's atoms count as bonded up to 0.33 Å over their covalent radii's sum, unless both are Si, Ge, B or P and they share two or more N, O or C neighbours. A bond is listed as broken or made only if their distance also changes by over 0.5 Å, and a metal's contacts with metals, Si or Ge aren't listed.", "this_charge's_mean_energy_over_the_stablest_at_mid-gap_eV": {"r²SCAN": 0.0, "HSE06": 0.0}, "mean_barrier_eV": {"r²SCAN": 2.23, "r²SCAN+rVV10": 2.23, "PBEsol": 2.14, "HSE06": 2.25, "DD-PBE0": 2.32}, "methods_spread_percent_of_r²SCAN's": 8, "methods_agree_on_the_cells'_order": true, "rates": {"about": "log₁₀ of the rate a second of such a move, from each method's mean barrier, with an assumed prefactor of 10¹³ a second, no field, and the film and the charge unchanged. An error of 0.2 eV is 1.5 powers of ten at 400 °C.", "100 °C": {"r²SCAN": -17.1, "r²SCAN+rVV10": -17.1, "PBEsol": -15.9, "HSE06": -17.4, "DD-PBE0": -18.3, "r²SCAN's_slowest_and_fastest_cells": [-20.5, -12.7]}, "400 °C": {"r²SCAN": -3.7, "r²SCAN+rVV10": -3.7, "PBEsol": -3.0, "HSE06": -3.8, "DD-PBE0": -4.4, "r²SCAN's_slowest_and_fastest_cells": [-5.6, -1.3]}}, "by_cell": {"cell 1": {"search": "206 pulls and 10 bands met 95 sites and 13 converged saddles, in 6,385 force calls, of which the last 3,727 gained little or nothing.", "barrier_eV": {"r²SCAN": 1.91, "r²SCAN+rVV10": 1.9, "PBEsol": 1.82, "HSE06": 1.88, "DD-PBE0": 1.96}, "r²SCAN": {"lowest_site": {"film's_bonds_changed": {"broken": {"N–H": 1}}, "neighbours_Å": "H 1.74, O 2.05, N 2.06, O 2.23", "guest's_Bader_charge_e": 1.7, "cell's_moment_μB": 0, "highest_filled_level": {"over_the_film's_valence_edge_eV": 0.69, "share_on_the_guest": 0.07}, "film's_strain_energy_eV": 5.4, "atoms_within_3.6_Å_of_the_guest_xyz": "H 0.98 -0.11 -1.43; O -1.72 0.96 -0.56; N 0.60 0.97 1.72; O -1.64 -1.44 -0.44; H 1.23 1.67 -1.22; H 1.96 -1.52 0.14; N 1.07 2.52 -0.64; Si -2.70 -0.27 -0.97; Si 1.42 2.34 1.09; H 0.86 -2.85 -0.19; Si -0.34 0.68 3.11; C 1.93 -2.60 -0.05; Si -2.28 2.52 -0.50; O -1.95 0.98 2.77"}, "highest_top": {"distance_from_the_lowest_site_Å": 3.3, "film's_bonds_changed_since_then": "none", "neighbours_Å": "H 1.68, O 2.02, O 2.12", "guest's_Bader_charge_e": 1.66, "cell's_moment_μB": 0, "film's_strain_energy_eV": 6.32, "atoms_within_3.6_Å_of_the_guest_xyz": "H 0.32 -1.07 -1.25; O -0.41 1.64 1.11; O -0.80 -0.53 1.89; H -1.67 -2.20 -0.68; Si -1.34 0.98 2.34; Si 1.15 2.28 1.53; H 2.64 0.47 1.56; Si -1.74 -1.86 1.81; N 2.06 1.02 2.19; C -2.44 -2.07 0.09; O -0.39 2.99 -1.18; H -3.06 -1.20 -0.17; O 2.36 0.87 -2.14; O 1.74 2.93 0.15"}, "hops": [{"top_eV": 1.91, "neighbours_at_the_top_Å": "H 1.68, O 2.02, O 2.12", "next_site_eV": 0.95, "neighbours_there_Å": "H 1.69, O 2.03, O 2.07, O 2.17", "guest_moves_Å": 4.8, "film's_largest_move_Å": 3.8}, {"top_eV": 1.26, "neighbours_at_the_top_Å": "H 1.68, O 2.06, O 2.18", "next_site_eV": 0.6, "neighbours_there_Å": "H 1.72, O 2.08, O 2.09, O 2.25, O 2.50", "guest_moves_Å": 2.6, "film's_largest_move_Å": 1.8}, {"top_eV": 1.53, "neighbours_at_the_top_Å": "H 1.70, O 2.07, O 2.23, O 2.32", "next_site_eV": 0.75, "neighbours_there_Å": "H 1.74, N 2.08, O 2.12, O 2.15", "guest_moves_Å": 5.2, "film's_largest_move_Å": 5.2, "lesser_sites_passed": 2}], "film's_bonds_changed_at_the_end": "none", "lasting_change_in_the_film_eV": 0.0}}, "cell 2": {"search": "143 pulls and 10 bands met 65 sites and 9 converged saddles, in 5,715 force calls, of which the last 3,804 gained little or nothing.", "barrier_eV": {"r²SCAN": 2.3, "r²SCAN+rVV10": 2.29, "PBEsol": 2.19, "HSE06": 2.32, "DD-PBE0": 2.34}, "r²SCAN": {"lowest_site": {"film's_bonds_changed": {"broken": {"N–H": 1}}, "neighbours_Å": "H 1.75, N 2.02, N 2.25, O 2.47", "guest's_Bader_charge_e": 1.69, "cell's_moment_μB": 0, "highest_filled_level": {"over_the_film's_valence_edge_eV": 0.26, "share_on_the_guest": 0.08}, "film's_strain_energy_eV": 5.72, "atoms_within_3.6_Å_of_the_guest_xyz": "H -0.08 1.38 -1.07; N -0.33 -1.86 -0.74; N 1.36 0.73 1.63; O 0.74 -1.80 1.52; H 2.16 1.25 1.28; O -1.09 0.91 2.54; Si 0.32 -2.92 0.40; H 1.60 1.49 -2.02; Si 1.74 -0.86 2.32; Si 0.32 1.72 2.65; Si -1.28 -2.09 -2.08"}, "highest_top": {"distance_from_the_lowest_site_Å": 7.8, "film's_bonds_changed_since_then": "none", "neighbours_Å": "H 1.69, O 2.00", "guest's_Bader_charge_e": 1.66, "cell's_moment_μB": 0, "film's_strain_energy_eV": 6.03, "atoms_within_3.6_Å_of_the_guest_xyz": "H 0.77 -1.49 0.21; O -1.78 0.54 0.73; O 0.60 1.54 -2.15; H 2.34 1.34 0.57; Si -1.34 2.20 1.02; N -0.12 1.89 2.04; H 1.82 -0.38 2.21; O -1.77 0.87 -2.20; Si 0.95 2.72 -1.02; N -0.67 3.04 -0.37; Si -3.03 -0.50 0.83; O -2.95 -1.00 -0.70; C 2.45 2.25 -0.03"}, "hops": [{"top_eV": 2.01, "neighbours_at_the_top_Å": "H 1.71, O 2.06, O 2.42, O 2.52", "next_site_eV": 1.53, "neighbours_there_Å": "H 1.71, O 2.08, O 2.16, O 2.21", "guest_moves_Å": 4.2, "film's_largest_move_Å": 1.5, "lesser_sites_passed": 2}, {"top_eV": 1.96, "neighbours_at_the_top_Å": "H 1.70, O 2.02, O 2.53", "next_site_eV": 1.19, "neighbours_there_Å": "H 1.72, O 2.04, O 2.11, O 2.15", "guest_moves_Å": 3.2, "film's_largest_move_Å": 2.4}, {"top_eV": 2.3, "neighbours_at_the_top_Å": "H 1.69, O 2.00", "next_site_eV": 1.67, "neighbours_there_Å": "H 1.70, O 2.10, O 2.13, O 2.32, O 2.44", "guest_moves_Å": 3.6, "film's_largest_move_Å": 2.8, "lesser_sites_passed": 1}, {"top_eV": 2.05, "neighbours_at_the_top_Å": "H 1.69, O 2.05, O 2.44", "next_site_eV": 1.47, "neighbours_there_Å": "H 1.71, O 2.10, O 2.13, O 2.13", "guest_moves_Å": 2.1, "film's_largest_move_Å": 0.7}, {"top_eV": 2.11, "neighbours_at_the_top_Å": "H 1.66, O 2.01, O 2.05, O 2.49", "next_site_eV": 1.62, "neighbours_there_Å": "H 1.66, O 2.01, O 2.09, O 2.15", "guest_moves_Å": 2.6, "film's_largest_move_Å": 5.1}], "film's_bonds_changed_at_the_end": "none", "lasting_change_in_the_film_eV": 2.23}}, "cell 3": {"search": "12 paths that a learned potential proposed, 693 pulls (125 of them drawing together atoms of the film that had lost a bond) and 12 bands met 247 sites and 82 converged saddles, in 26,160 force calls, of which the last 3,986 gained little or nothing.", "barrier_eV": {"r²SCAN": 2.48, "r²SCAN+rVV10": 2.5, "PBEsol": 2.42, "HSE06": 2.54, "DD-PBE0": 2.65}, "r²SCAN": {"lowest_site": {"film's_bonds_changed": {"broken": {"Si–C": 1, "Si–O": 1, "N–H": 1, "C–H": 1}, "made": {"Si–O": 1, "C–H": 2}}, "neighbours_Å": "O 1.99, N 2.15, O 2.32, N 2.34, O 2.44, N 2.51", "guest's_Bader_charge_e": 1.75, "cell's_moment_μB": 0, "highest_filled_level": {"over_the_film's_valence_edge_eV": 2.29, "share_on_the_guest": 0.01}, "film's_strain_energy_eV": 4.38, "atoms_within_3.6_Å_of_the_guest_xyz": "O 1.07 -1.49 -0.77; N 2.01 0.29 0.69; O -0.51 -0.76 2.13; N -0.69 0.89 -2.05; O -2.10 -1.22 -0.22; N -1.44 1.61 1.27; H 0.14 1.48 -2.08; Si 2.49 -1.37 0.40; Si -1.64 0.35 2.48; Si 2.07 1.10 2.12; O 1.01 2.35 1.91; N 1.57 -2.26 1.77; Si 0.83 -1.31 2.93; Si 0.96 -2.41 -2.09; Si -0.40 3.01 1.63; Si -1.85 -2.86 -0.65; Si -0.59 -0.24 -3.47; Si -3.48 -0.63 0.61"}, "highest_top": {"distance_from_the_lowest_site_Å": 3.1, "film's_bonds_changed_since_then": "none", "neighbours_Å": "O 1.96, O 2.00, O 2.12", "guest's_Bader_charge_e": 1.78, "cell's_moment_μB": 0, "lowest_empty_level": {"over_the_film's_valence_edge_eV": 3.1, "share_on_the_guest": 0.49}, "film's_strain_energy_eV": 5.53, "atoms_within_3.6_Å_of_the_guest_xyz": "O -1.07 0.99 -1.30; O -0.34 -0.83 1.78; O -1.49 1.16 0.97; Si -1.77 -0.02 2.10; Si -2.43 1.52 -0.32; H 2.68 -1.36 -1.05; N -2.15 -1.79 -1.55; Si 0.84 -2.01 2.47; H -2.18 -2.38 -0.71; H 1.76 2.66 -1.31; Si -1.36 1.22 -2.95; N 1.42 -2.97 1.29; N 1.99 2.96 -0.37"}, "hops": [{"top_eV": 1.76, "top_is": "the highest point of a pull or a band, as no saddle converged", "neighbours_at_the_top_Å": "O 1.97, O 2.01, O 2.06, N 2.62, N 2.71", "next_site_eV": 0.41, "neighbours_there_Å": "O 1.98, N 2.02, N 2.22, O 2.63", "guest_moves_Å": 1.1, "film's_largest_move_Å": 2.1}, {"top_eV": 2.48, "neighbours_at_the_top_Å": "O 1.96, O 2.00, O 2.12", "next_site_eV": 0.69, "neighbours_there_Å": "O 1.99, O 2.01, O 2.05, N 2.12", "guest_moves_Å": 4.6, "film's_largest_move_Å": 1.5}, {"top_eV": 2.31, "neighbours_at_the_top_Å": "O 1.84, N 2.05, O 2.54", "next_site_eV": 1.09, "neighbours_there_Å": "O 1.98, O 2.14, Si 2.50, O 2.65", "guest_moves_Å": 4.3, "film's_largest_move_Å": 1.8, "lesser_sites_passed": 1}, {"top_eV": 1.35, "neighbours_at_the_top_Å": "O 1.99, Si 2.41, O 2.51", "next_site_eV": 0.46, "neighbours_there_Å": "N 1.97, O 2.06, H 2.08, N 2.64", "guest_moves_Å": 2.7, "film's_largest_move_Å": 0.2}], "film's_bonds_changed_at_the_end": "none", "lasting_change_in_the_film_eV": 0.0}}}, "doubts": ["Some of these results are doubtful; see the notes after them."], "notes_on_the_results": {"doubts": ["In cell 2 the guest leaves the film damaged, so a lower way probably exists, which may be a collective one."]}, "run_times": ["further relaxations at one charge, in r²SCAN at the searches' cutoff, in our DFT code, 3 runs (123 atoms): 955 to 3,263 s each on 8 vCPUs (AMD EPYC, AMD EPYC 9755, Intel Xeon).", "a stretch of the search for hops, in r²SCAN at the searches' cutoff, in our DFT code, 9 runs (123 atoms): 3,440 to 7,468 s each on 16 vCPUs (AMD EPYC, AMD EPYC 9755, Intel Xeon, Intel Xeon 6975P-C).", "single points in r²SCAN, with the search for lower states, in our DFT code, 10 runs (122 to 123 atoms): 82 to 724 s each on 8 vCPUs (AMD EPYC, AMD EPYC 9755, Intel Xeon).", "single points in r²SCAN, then r²SCAN+rVV10, then PBEsol, with the search for lower states, in our DFT code, 8 runs (123 atoms): 79 to 188 s each on 8 vCPUs (AMD EPYC, AMD EPYC 9755, Intel Xeon).", "single points in HSE06, then DD-PBE0, with the search for lower states, in our DFT code, 8 runs (123 atoms): 15 to 30 s each on one H100.", "relaxations of the film with the guest taken out, in r²SCAN at the searches' cutoff, in our DFT code, 3 runs (122 atoms): 206 to 1,124 s each on 4 vCPUs (AMD EPYC 9755, Intel Xeon).", "bands that could complete a lower chain, in r²SCAN at the searches' cutoff, in our DFT code (123 atoms): 26 s on one H100.", "searches for saddles and their ends with a learned potential, and not DFT, 2 runs (123 atoms): 790 to 803 s each on one shared H100.", "saddles from proposed paths, in r²SCAN at the searches' cutoff, in our DFT code (123 atoms): 11,638 s on 8 vCPUs (Intel Xeon)."]}